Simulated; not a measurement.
{"subject": "3C-SiC with As on 1.56% of the C sites (7.6×10²⁰ cm⁻³)", "series": ["Dopants on 1.56% of the C sites of 3C-SiC (7.6×10²⁰ cm⁻³)", "As on C in 3C-SiC"], "host": {"name": "3C-SiC", "space_group": "F-43m", "conventional_vectors_ang": {"a": [4.357, 0.0, 0.0], "b": [0.0, 0.0, 4.357], "c": [0.0, -4.357, 0.0]}, "about": "Its lattice was relaxed beforehand in our DFT code, with r²SCAN.", "conduction_edge_at": "X", "valence_edge_at": "Γ"}, "cell": {"about": "One neutral dopant in a periodic cell with the undoped lattice, so the dopants form an ordered array, all of them substitutional, with no pairs, clusters or compensating defects. It doesn't show whether so much can be dissolved, or how much of it would be active in a real sample. In particular, one neutral dopant can't form a negative DX centre by taking another's electron.", "formula": "Si64C63As", "nearest_dopants_apart_ang": 12.3, "vectors_ang": [[0.0, 8.713, 8.713], [8.713, 0.0, 8.713], [8.713, 8.713, 0.0]]}, "structure": {"method": "r²SCAN in VASP 6.6.1 (our patched build), on a k-mesh of 3×3×3, through Γ, with our own optimiser. PBEsol first relaxed 6 starts with no symmetry in a cell of 64 atoms: the dopant on its site, with its neighbours moved out or in, with a bond broken in either of two ways, and shaken. r²SCAN then relaxed the lowest few there, each with the symmetry that it nearly had, and the best once more with no symmetry and a bond stretched. The lowest, and up to three others that might be lower at this concentration, were then relaxed in this cell. A form with less symmetry is taken only if it's lower by about 0.03 eV. In r²SCAN, a dopant whose valence differs from the replaced atom's began with a moment, and unless one is given lost it, or was lower without it. A hybrid's own relaxation, which wasn't run, might trap a carrier that this leaves free. On a k-mesh of 6×6×6, through Γ, the best form's forces were large, so it was relaxed again there.", "site": "C site, beside 4 Si", "point_group": "-43m", "keeps_the_site's_symmetry": true, "dopant's_move_ang": 0.0, "bonds_ang": ["Si 2.190", "Si 2.190", "Si 2.190", "Si 2.190"], "the_replaced_atom's_bonds_ang": ["Si 1.887", "Si 1.887", "Si 1.887", "Si 1.887"], "atoms_near_the_dopant_ang": ["As 0.000 0.000 0.000", "Si -1.264 1.264 1.264", "Si -1.264 -1.264 -1.264", "Si 1.264 1.265 -1.264", "Si 1.264 -1.264 1.265", "C 2.220 2.221 0.002", "C -2.221 -2.221 0.002", "C 2.220 0.002 2.221", "C -0.002 -2.221 2.221", "C -2.221 0.002 -2.221", "C -0.002 2.221 -2.221", "C 0.002 2.221 2.221", "C -2.221 -0.002 2.221", "C -2.221 2.221 -0.002", "C 0.002 -2.221 -2.221", "C 2.220 -0.002 -2.221", "C 2.220 -2.221 -0.002", "Si 1.090 -1.090 -3.282", "Si 1.090 -3.282 -1.090", "Si 1.090 3.282 1.091", "Si -3.282 -1.090 1.090", "Si 1.090 1.091 3.282", "Si -1.090 -1.090 3.282", "Si -3.282 1.091 -1.090", "Si -1.090 3.282 -1.090", "Si 3.282 -1.090 -1.090", "Si 3.282 1.091 1.091", "Si -1.090 -3.282 1.091", "Si -1.090 1.091 -3.282"]}, "lattice_strain": {"method": "r²SCAN in VASP 6.6.1 (our patched build): the doped cell's stress, less the undoped cell's and corrected for the plane waves' cutoff and the forces left on its atoms, over the host's stiffness. This is the strain that would free the cell, to first order, averaged over the dopant's orientations. It includes the free carriers' own effect. The bands below are at the undoped lattice, and the gap's further change is the undoped host's under this strain, in r²SCAN.", "known_error": "Against measured lattices, for 17 dopants in Si, Ge, diamond, GaAs, GaSb and two oxides, the median error in the strain over the dopants' density was 0.25 Å³, or 9%, with every sign right, which passed our check. In those oxides, Nb's in SrTiO₃ was 1% too large, and Sn's in In₂O₃ 37% too small. It has no layered host.", "mean_linear_strain_percent": 0.371, "linear_strain_over_the_dopants'_density_ang3": 4.91, "gap's_further_change_eV": 0.007}, "bands": {"method": "Each method is a self-consistent run in VASP 6.6.1 (our patched build) on the structure above, with a Gaussian smearing of 0.08 eV and no spin–orbit coupling. Our own script unfolds its orbitals by projecting them on the host's Bloch states. A doped cell's band edge is where most of the weight of the host's edge state has gone, so the dopant's own states may lie in the gap beyond it. Where the dopant splits degenerate states, an edge or valley is the mean of those that fold onto one k-point of the cell. Changes are from the same cell with no dopant, and an edge's own shift is against the mean potential at the cores of the host's atoms beyond the dopant's neighbours. A share on an atom is that of the weight within all the atoms' spheres. Carriers count as free where over half of their orbital (or 35%, if that gives a whole number of them) lies on the host's few states nearest the edge, or nearly all on its nearest dozen, and the edge itself holds some. Two filled orbitals that share one such state evenly count as one. The plane waves reach 430 eV, with the PAW files As_GW, C_GW and Si_GW. The undoped host's Fermi surface for that many carriers comes from fine k-meshes of its primitive cell, in the same method, at 0 K, and gives the rigid bands' values. The unfolded band's shift and slope at 2 pairs of k-points then give the values with the dopant, and those with the same carriers in a uniform background in its place. Those points lie away from the array's Bragg planes, on HSE06's surface for the nearest of 0.5, 1, 2 or 3 carriers in the cell. An ordered array also slows an orbital just by mixing in the host's states that it folds nearby, as a random alloy wouldn't. So the slope is divided by that which the same mixture of up to 14 of the nearest would have in the rigid bands. The Fermi level and the edges keep the array's repulsion between those states, except among nearly level ones, whose mean is taken. The optical mass is ne²/ε₀ωp², with ωp unscreened, so a measured plasma edge lies lower by about √ε∞. It has no enhancement by phonons. None of these functionals has the carriers' dynamical screening, which narrows a real doped crystal's gap, and only the hybrid has part of their exchange. The array folds host states near the conduction edge onto each other, and the dopant's self-consistent potential mixes them. The scattering potential is the root-mean-square matrix element between those that first become nearly level, about 0.00 eV from the edge and 1.44 Å⁻¹ apart, times the cell's volume. Where a second band is nearly level at the same wavevector, the mean includes the element with it too, which may be zero by symmetry. In the Born approximation the rate of scattering between them goes as its square. It isn't a mobility, and says nothing of scattering between other states. It's left out where the dopant mixes them strongly with further levels.", "known_error": "The masses missed our check against measured plasma energies: for 10 pairs of host and dopant, HSE06's median error was 32%, and the meta-GGAs' 19 to 34%. In HSE06, Mo in In₂O₃ got no mass, and counts as a miss. P in Ge was within 1%, Sn in In₂O₃ about 10% too light, C in GaAs 45% too heavy, and Nb in SrTiO₃ 65% too light. Two labs' masses for Al in ZnO themselves differ by a factor of 1.8. The rise of the absorption edge, or of the Fermi level over the valence edge, missed our check: for 10 donors in oxides and GaN, HSE06's was always above the measured one, by a median of 0.24 eV, or 82%, and the meta-GGAs' by 0.23 to 0.29 eV. It had the right order in 39 of the 41 pairs of one lab's samples that differ by over 0.05 eV. The gap's narrowing by carriers missed our check: for Si in β-Ga₂O₃ and Zn in GaAs, HSE06 gave only about 12% of that inferred from measurements, and the meta-GGAs about 5%. In our tests on F in ZnO and Al in Si, a cutoff of 620 eV with finer grids moved the meta-GGAs' change of gap, Fermi level and mass by at most 1%. For Al in 54 atoms of Si, a finer k-mesh moved HSE06's by 3%, 1% and under 1%. The array's shape matters. For 147 dopants in two shapes of cell, scaled to one concentration, r²SCAN's change of gap differed by a median of 0.012 eV (28% of it), and for one in ten by over 0.04 eV, or more than its own size. Between two shapes of cell, for 120 donors and acceptors in r²SCAN, the dopant's effect on the Fermi level differed by a median of 0.006 eV (2% of its depth), and for one in ten by over 0.04 eV (9%). Its effect on the mass differed by under 4% of the mass for nine in ten.", "HSE06, a screened hybrid": {"k_mesh": "2×2×2, through Γ", "spin": "It was run without spin.", "outcome": "Each dopant gives 1 free electron to the host's conduction band, or 7.6×10²⁰ cm⁻³.", "undoped_gap_eV": 2.223, "gap_change_eV": -0.121, "conduction_edge": {"shift_eV": -0.091, "weight_kept_percent": 99, "on_the_dopant_percent": 1.4, "split_between": [{"shift_eV": -0.253, "weight_percent": 33}, {"shift_eV": -0.012, "weight_percent": 66}]}, "valence_edge": {"shift_eV": 0.029, "weight_kept_percent": 93, "on_the_dopant_percent": 4.8}, "free_electrons": {"with_the_dopant": {"fermi_level_above_the_conduction_edge_eV": 0.406, "fermi_level_above_the_valence_edge_eV": 2.508, "optical_mass_in_electron_masses": 0.329, "unscreened_plasma_energy_eV": 1.78}, "undoped_in_a_uniform_background": {"gap_change_eV": -0.034, "fermi_level_above_the_conduction_edge_eV": 0.436, "optical_mass_in_electron_masses": 0.331, "unscreened_plasma_energy_eV": 1.77}, "undoped_with_rigid_bands": {"fermi_level_above_the_conduction_edge_eV": 0.431, "optical_mass_in_electron_masses": 0.335, "unscreened_plasma_energy_eV": 1.77, "states_at_the_fermi_level_per_eV_cm3": 2.8e+21}}, "band_at_the_fermi_surface": {"slope_over_the_undoped_band's": 1.02, "at_each_pair_of_k_points": [1.02, 1.02], "with_only_the_seven_nearest_put_down_to_the_array": 1.01, "with_the_array's_own_slowing": 1.03, "weight_kept_percent": 92, "on_the_dopant_percent": 1.9, "mostly_in_its_shell": "s", "on_the_replaced_atom_when_undoped_percent": 0.4}, "scattering_potential_for_electrons_eV_ang3": 110.0, "notes": ["The dopant's effect on the Fermi level's depth is uncertain, as another method's note shows."]}, "r²SCAN, a meta-GGA": {"k_mesh": "6×6×6, through Γ", "spin": "It was run without spin.", "outcome": "Each dopant gives 1 free electron to the host's conduction band, or 7.6×10²⁰ cm⁻³.", "undoped_gap_eV": 1.72, "gap_change_eV": -0.086, "conduction_edge": {"shift_eV": -0.062, "weight_kept_percent": 99, "on_the_dopant_percent": 1.3, "split_between": [{"shift_eV": -0.215, "weight_percent": 33}, {"shift_eV": 0.013, "weight_percent": 66}]}, "valence_edge": {"shift_eV": 0.024, "weight_kept_percent": 94, "on_the_dopant_percent": 4.3}, "free_electrons": {"with_the_dopant": {"fermi_level_above_the_conduction_edge_eV": 0.393, "fermi_level_above_the_valence_edge_eV": 2.028, "optical_mass_in_electron_masses": 0.341, "unscreened_plasma_energy_eV": 1.75}, "undoped_in_a_uniform_background": {"gap_change_eV": -0.006, "fermi_level_above_the_conduction_edge_eV": 0.422, "optical_mass_in_electron_masses": 0.342, "unscreened_plasma_energy_eV": 1.75}, "undoped_with_rigid_bands": {"fermi_level_above_the_conduction_edge_eV": 0.421, "optical_mass_in_electron_masses": 0.343, "unscreened_plasma_energy_eV": 1.74, "states_at_the_fermi_level_per_eV_cm3": 2.9e+21}, "rigid_bands'_change_with_spin_orbit_coupling": {"fermi_level's_depth_eV": 0.0, "optical_mass_percent": 0}}, "band_at_the_fermi_surface": {"slope_over_the_undoped_band's": 1.01, "at_each_pair_of_k_points": [1.0, 1.01], "with_only_the_seven_nearest_put_down_to_the_array": 1.0, "with_the_array's_own_slowing": 1.02, "weight_kept_percent": 92, "on_the_dopant_percent": 1.8, "mostly_in_its_shell": "s", "on_the_replaced_atom_when_undoped_percent": 0.4}, "scattering_potential_for_electrons_eV_ang3": 100.0, "notes": ["The dopant's effect on the Fermi level's depth is uncertain. Against the uniform background it's -0.03 eV by the sampled k-points, but +0.00 eV by the two cells' own k-meshes, of a depth of 0.39 eV."]}, "TASK, a meta-GGA made for band gaps": {"k_mesh": "6×6×6, through Γ", "spin": "It was run without spin.", "outcome": "Each dopant gives 1 free electron to the host's conduction band, or 7.6×10²⁰ cm⁻³.", "undoped_gap_eV": 1.99, "gap_change_eV": -0.107, "conduction_edge": {"shift_eV": -0.08, "weight_kept_percent": 99, "on_the_dopant_percent": 1.4, "split_between": [{"shift_eV": -0.255, "weight_percent": 33}, {"shift_eV": 0.006, "weight_percent": 66}]}, "valence_edge": {"shift_eV": 0.027, "weight_kept_percent": 94, "on_the_dopant_percent": 4.4}, "free_electrons": {"with_the_dopant": {"fermi_level_above_the_conduction_edge_eV": 0.415, "fermi_level_above_the_valence_edge_eV": 2.298, "optical_mass_in_electron_masses": 0.319, "unscreened_plasma_energy_eV": 1.81}, "undoped_in_a_uniform_background": {"gap_change_eV": -0.023, "fermi_level_above_the_conduction_edge_eV": 0.451, "optical_mass_in_electron_masses": 0.32, "unscreened_plasma_energy_eV": 1.8}, "undoped_with_rigid_bands": {"fermi_level_above_the_conduction_edge_eV": 0.45, "optical_mass_in_electron_masses": 0.321, "unscreened_plasma_energy_eV": 1.8, "states_at_the_fermi_level_per_eV_cm3": 2.7e+21}}, "band_at_the_fermi_surface": {"slope_over_the_undoped_band's": 1.01, "at_each_pair_of_k_points": [1.0, 1.01], "with_only_the_seven_nearest_put_down_to_the_array": 1.0, "with_the_array's_own_slowing": 1.02, "weight_kept_percent": 90, "on_the_dopant_percent": 1.8, "mostly_in_its_shell": "s", "on_the_replaced_atom_when_undoped_percent": 0.4}, "scattering_potential_for_electrons_eV_ang3": 110.0, "notes": ["The dopant's effect on the Fermi level's depth is uncertain. Against the uniform background it's -0.04 eV by the sampled k-points, but +0.01 eV by the two cells' own k-meshes, of a depth of 0.42 eV."]}, "LAK, a meta-GGA made for gaps and bonding": {"k_mesh": "6×6×6, through Γ", "spin": "It was run without spin.", "outcome": "Each dopant gives 1 free electron to the host's conduction band, or 7.6×10²⁰ cm⁻³.", "undoped_gap_eV": 2.134, "gap_change_eV": -0.118, "conduction_edge": {"shift_eV": -0.09, "weight_kept_percent": 99, "on_the_dopant_percent": 1.4, "split_between": [{"shift_eV": -0.273, "weight_percent": 32}, {"shift_eV": 0.0, "weight_percent": 66}]}, "valence_edge": {"shift_eV": 0.028, "weight_kept_percent": 94, "on_the_dopant_percent": 4.4}, "free_electrons": {"with_the_dopant": {"fermi_level_above_the_conduction_edge_eV": 0.368, "fermi_level_above_the_valence_edge_eV": 2.384, "optical_mass_in_electron_masses": 0.347, "unscreened_plasma_energy_eV": 1.73}, "undoped_in_a_uniform_background": {"gap_change_eV": -0.025, "fermi_level_above_the_conduction_edge_eV": 0.411, "optical_mass_in_electron_masses": 0.35, "unscreened_plasma_energy_eV": 1.73}, "undoped_with_rigid_bands": {"fermi_level_above_the_conduction_edge_eV": 0.41, "optical_mass_in_electron_masses": 0.351, "unscreened_plasma_energy_eV": 1.72, "states_at_the_fermi_level_per_eV_cm3": 3e+21}}, "band_at_the_fermi_surface": {"slope_over_the_undoped_band's": 1.01, "at_each_pair_of_k_points": [1.01, 1.01], "with_only_the_seven_nearest_put_down_to_the_array": 1.01, "with_the_array's_own_slowing": 1.03, "weight_kept_percent": 88, "on_the_dopant_percent": 2.0, "mostly_in_its_shell": "s", "on_the_replaced_atom_when_undoped_percent": 0.4}, "scattering_potential_for_electrons_eV_ang3": 120.0, "notes": ["The dopant's effect on the Fermi level's depth is uncertain. Against the uniform background it's -0.04 eV by the sampled k-points, but +0.01 eV by the two cells' own k-meshes, of a depth of 0.37 eV."]}, "agreement": "The methods agree on the number of free carriers. At the undoped lattice the gap narrows in HSE06, r²SCAN, TASK and LAK. Against the rigid bands', the optical mass changes by no more than 8% in HSE06, r²SCAN, TASK and LAK."}, "run_times": ["PBEsol relaxation of a doped cell in VASP, 6 runs (64 atoms): 141 to 250 s each on 8 vCPUs (AMD EPYC).", "r²SCAN relaxation of a doped cell in VASP, 2 runs (64 to 128 atoms): 536 to 1,346 s each on 16 vCPUs (AMD EPYC).", "r²SCAN relaxation of a doped cell in VASP, 2 runs (64 to 128 atoms): 1,873 to 2,481 s each on 32 vCPUs (AMD EPYC, Intel Xeon).", "r²SCAN bands of the doped cell in VASP, 2 runs (128 atoms): 1,156 to 1,262 s each on 32 vCPUs (AMD EPYC, Intel Xeon).", "r²SCAN stress of the doped cell in VASP, 2 runs (128 atoms): 1,498 to 2,223 s each on 32 vCPUs (AMD EPYC).", "r²SCAN stress of the undoped cell in VASP (128 atoms): 2,043 s on 32 vCPUs (AMD EPYC).", "r²SCAN bands of the undoped cell in VASP (128 atoms): 994 s on 32 vCPUs (Intel Xeon).", "r²SCAN bands of the undoped cell with carriers in a uniform background in VASP (128 atoms): 1,237 s on 32 vCPUs (AMD EPYC).", "TASK bands of the doped cell in VASP (128 atoms): 1,195 s on 32 vCPUs (AMD EPYC).", "TASK bands of the undoped cell in VASP (128 atoms): 1,494 s on 32 vCPUs (AMD EPYC).", "TASK bands of the undoped cell with carriers in a uniform background in VASP (128 atoms): 1,026 s on 32 vCPUs (AMD EPYC).", "LAK bands of the doped cell in VASP (128 atoms): 1,577 s on 32 vCPUs (AMD EPYC).", "LAK bands of the undoped cell in VASP (128 atoms): 1,757 s on 32 vCPUs (AMD EPYC).", "LAK bands of the undoped cell with carriers in a uniform background in VASP (128 atoms): 1,319 s on 32 vCPUs (AMD EPYC).", "HSE06 bands of the doped cell in VASP (128 atoms): 9,637 s on 32 vCPUs (AMD EPYC).", "HSE06 bands of the undoped cell in VASP (128 atoms): 10,121 s on 32 vCPUs (AMD EPYC).", "HSE06 bands of the undoped cell with carriers in a uniform background in VASP (128 atoms): 8,777 s on 32 vCPUs (AMD EPYC)."]}